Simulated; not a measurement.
{"subject": "A step of wet etching: the Si–O bond of Si(OH)₃–OH, attacked in water by HF₂⁻, with 2 further water molecules", "context": "The molecule can be a dissolved product of etching. The etchant is met in buffered and dilute HF. Clusters and etchants are crossed systematically, so this needn't be a workable etch, and one step's rate isn't a film's etch rate.", "cluster_smiles": "O[Si:1](O)(O)[OH:2]", "etchant_smiles": "[F-:3].F", "numbered_atoms": "1 is the centre, 2 leaves it, and 3 or an atom like it attacks. Protons on N, O, S and halogens are free to move, so the names are of the starting forms.", "total_charge": -1, "method": {"search": "A learned potential (OrbMol-v2), with a correction for the solvent that we fitted to DFT, searched at random for the complexes, intermediates and saddles, with protons passing directly or by way of the other molecules. It kept only paths on which the named etchant breaks the named bond, though a water may bind the centre too, and which leave the cluster's other bonds whole. So an attack by another of the molecules, on another bond or on a capping group may be faster. Most of that search ran on a quicker network that we taught to copy the potential, which then refined the lowest. All structures are closed shells, so no path by way of radicals, or of the solid's own electrons and holes, was searched.", "structures_and_vibrations": "B3LYP-D4 in PySCF, in a C-PCM continuum of water with SMD's radii (but at least 2 Å for metals), then converged the lowest candidates, followed each saddle downhill to both its ends by relaxations in short steps, and gave the vibrations, by differences of its forces. Its basis is def2-SVP on H to F, and def2-TZVP on heavier atoms without the main groups' f functions, with diffuse functions on N, chalcogens and halogens. Every structure, vibration and energy here is from DFT or beyond. ", "energies": "Final energies are single points by PySCF, in the def2-TZVPD basis with density fitting, in SMD's continuum of water at 25 °C, with SMD18's radii for Br and I and at least 2 Å for each metal. Elements past Kr have def2's scalar-relativistic core potentials, and there is no other relativity, no spin–orbit coupling and no counterpoise correction. The second continuum is C-PCM, with 1.2 times the van der Waals radii (1.32 Å for H, and at least 2.4 Å for metals) and no surface tensions. The values in a vacuum are on the same structures. There most ions with two or more negative charges don't bind their last electrons, which only the basis holds in. CCSD(T) is a composite estimate of its basis limit in a vacuum, with ωB97M-V's solvation energy added: Hartree–Fock in quadruple zeta, MP2's correlation extrapolated from triple and quadruple zeta (both by PySCF), and Psi4's DLPNO-CCSD(T) less its local MP2 in triple zeta, with its normal cut-offs, but for a tight one on pairs and looser ones on triples. The bases are jun-cc-pV(n+d)Z for H, B to F and Al to Cl, cc-pwCVnZ for the d block, and aug-cc-pwCVnZ less its highest diffuse shell for the heavier p block, with core potentials from Cu on. The d block's outer cores and the heavier p block's d shells are correlated, and other cores are frozen. On 14 small reactions of ours, the local approximation was 0.014 eV (0.6% of their mean size) from canonical CCSD(T) on average, and at most 0.04 eV (3%), and bound every complex a little too weakly.", "charges_and_bond_orders": "Charges, Wiberg's bond orders (both in intrinsic atomic orbitals) and frontier levels are ωB97M-V's in SMD. Atoms are numbered by their lines in that point's own structure, and angles are in degrees.", "free_energies": "A free energy adds to each method's energy the zero-point and thermal terms of a rigid rotor and harmonic oscillator, with Grimme's free-rotor entropy for soft modes, at 1 mol/L. Each state is the lowest arrangement that was found for it, with no symmetry number or entropy of conformers, so values are for one bond. Changes of conformer and of hydrogen bonds, the moves of protons away from an intermediate's centre or within the reactants' and products' complexes, and a metal's uptake of water are all taken to be fast.", "barriers_and_rates": "The barrier is the largest rise in free energy along the path, from the separate reactants, their complex, or any intermediate that is reached before that rise's top. B3LYP-D4, with estimated thermal terms, judges which minima off the path are so reached. But where such a minimum seemed deep enough to raise the barrier, and its way in lay within about 30 kJ/mol of that top, ωB97M-V at 25 °C settles it for all methods. Every method's barrier is along the path that is lowest by ωB97M-V, which needn't be its own lowest. Rates are Eyring's, with no tunnelling or recrossing. The continuum is that of pure water at 25 °C at every temperature, which is a rough stand-in for a hot or concentrated bath, and its own entropy is counted in the energy. Bringing molecules together costs a gas's entropy here, so a barrier from the separate reactants probably grows too fast with temperature, by roughly 15 kJ/mol in 100 K, and these rates give no reliable activation energy."}, "known_errors": "These calculations missed their check against measurements, in every method. On 31 measured rates of molecules in water, ωB97M-V's barriers are 13 kJ/mol (17%) off on average, which is over a hundredfold in rate. It orders 49 of 53 clearly different pairs of molecules' rates rightly, but its differences are about as far off as the measured ones are large. Against 19 etch rates of Si, Ge and their compounds, each taken as one site's barrier, it's 27 kJ/mol (30%) off, and orders only 16 of 21 clear pairs rightly, so it doesn't predict selectivities. Its 22 activation energies are 30 kJ/mol (51%) too low on average. No molecule tested an oxidation, fluoride's attack on Si, or any bond of Si or Ge but Si–O, and nothing tested HfO₂, ZrO₂, a low-k film or any III–V compound but AlN. For Si–O bonds, ωB97M-V's barriers are 13 kJ/mol (19%) too high on average for four methylsiloxanes with H₃O⁺ and OH⁻, but 30 (30%) too low against six etch rates of silica. In our own tests, three new searches in place of the one, with an earlier and less thorough way of following them up, moved 102 barriers by 4 kJ/mol (6%) on average, 13 of them by over 10, and by at most 26. Converging and vibrating the structures again in a triple-zeta basis on every atom moved 21 smaller cases' barriers by 1.2 kJ/mol (1.4%) on average, and by at most 4. The forces leave out the grid's response. Adding it, on a finer grid, moved 34 structures' free energies by 0.3 kJ/mol on average (0.4% of a typical barrier), and by at most 3.", "separate_reactants": {"about": "The zero of every level is the cluster alone at 1 mol/L, and the etchant together with its waters at 1 mol/L, each in the continuum. The etchant's waters are arranged as in a further search, for forms with fewer hydrogen bonds, whose softer vibrations lower the free energy. ", "cluster": {"centre": "Si2", "centre's_charge": 1.97, "centre's_neighbours": [{"atoms": "Si2–O5", "group": "OH, which leaves", "length_ang": 1.635, "bond_order": 0.75, "charge": -0.92, "hydrogen_bonds_accepted": 0}, {"atoms": "Si2–O1", "group": "OH", "length_ang": 1.635, "bond_order": 0.75, "charge": -0.92, "hydrogen_bonds_accepted": 0, "angle_from_the_leaving_atom": 114}, {"atoms": "Si2–O3", "group": "OH", "length_ang": 1.635, "bond_order": 0.75, "charge": -0.92, "hydrogen_bonds_accepted": 0, "angle_from_the_leaving_atom": 101}, {"atoms": "Si2–O4", "group": "OH", "length_ang": 1.635, "bond_order": 0.75, "charge": -0.92, "hydrogen_bonds_accepted": 0, "angle_from_the_leaving_atom": 114}], "highest_filled_eV": -11.397, "lowest_empty_eV": 0.559}, "etchant_with_its_waters": {"molecules": "HF₂⁻ + 2 H₂O", "highest_filled_eV": -11.267, "imaginary_modes_counted_as_real_per_cm": ["16i", "4i"]}}, "mechanism": "associative: the centre takes a new group, and the bond breaks afterwards", "lowest_path_found": [{"point": "the reactants' complex", "molecules": "SiH₄O₄ + HF₂⁻ + 2 H₂O", "free_energy_at_25_C_kJ_per_mol": {"ωB97M-V": 12.7, "PBE0-D3(BJ)": 8.2, "r²SCAN-D4": 3.3, "LC-ωPBE-D3(BJ)": 17.4, "CCSD(T)": 15.4, "ωB97M-V in C-PCM": 9.3}, "energy_without_thermal_terms_by_ωB97M-V_kJ_per_mol": -56.4, "centre": "Si2", "centre's_charge": 1.94, "centre's_neighbours": [{"atoms": "Si2–O5", "group": "OH, which leaves", "length_ang": 1.636, "bond_order": 0.76, "charge": -0.95, "hydrogen_bonds_accepted": 0}, {"atoms": "Si2–O1", "group": "OH", "length_ang": 1.643, "bond_order": 0.73, "charge": -0.92, "hydrogen_bonds_accepted": 0, "angle_from_the_leaving_atom": 108}, {"atoms": "Si2–O3", "group": "OH", "length_ang": 1.636, "bond_order": 0.76, "charge": -0.95, "hydrogen_bonds_accepted": 0, "angle_from_the_leaving_atom": 110}, {"atoms": "Si2–O4", "group": "OH", "length_ang": 1.631, "bond_order": 0.76, "charge": -0.95, "hydrogen_bonds_accepted": 0, "angle_from_the_leaving_atom": 114}]}, {"point": "saddle 1", "what": "Between the two ends of its descents, Si2–F7 forms.", "unstable_mode_per_cm": "150i", "that_mode_mostly_changes": ["Si2–F7"], "free_energy_at_25_C_kJ_per_mol": {"ωB97M-V": 51.1, "PBE0-D3(BJ)": 56.4, "r²SCAN-D4": 50.0, "LC-ωPBE-D3(BJ)": 59.2, "CCSD(T)": 54.4, "ωB97M-V in C-PCM": 49.1}, "energy_without_thermal_terms_by_ωB97M-V_kJ_per_mol": -20.7, "centre": "Si2", "centre's_charge": 1.91, "centre's_neighbours": [{"atoms": "Si2–O5", "group": "OH, which leaves", "length_ang": 1.65, "bond_order": 0.73, "charge": -0.92, "hydrogen_bonds_accepted": 0}, {"atoms": "Si2–O1", "group": "OH", "length_ang": 1.684, "bond_order": 0.64, "charge": -0.9, "hydrogen_bonds_accepted": 1, "angle_from_the_leaving_atom": 95}, {"atoms": "Si2–O3", "group": "OH", "length_ang": 1.663, "bond_order": 0.7, "charge": -0.89, "hydrogen_bonds_accepted": 1, "angle_from_the_leaving_atom": 118}, {"atoms": "Si2–O4", "group": "OH", "length_ang": 1.653, "bond_order": 0.73, "charge": -0.92, "hydrogen_bonds_accepted": 0, "angle_from_the_leaving_atom": 120}, {"atoms": "Si2–F7", "group": "F", "length_ang": 2.16, "bond_order": 0.23, "charge": -0.64, "hydrogen_bonds_accepted": 1, "angle_from_the_leaving_atom": 82}]}, {"point": "intermediate 1", "what": "an adduct", "molecules": "SiH₄O₄F⁻ + HF + 2 H₂O", "free_energy_at_25_C_kJ_per_mol": {"ωB97M-V": 33.9, "PBE0-D3(BJ)": 36.6, "r²SCAN-D4": 28.6, "LC-ωPBE-D3(BJ)": 39.9, "CCSD(T)": 35.5, "ωB97M-V in C-PCM": 29.1}, "energy_without_thermal_terms_by_ωB97M-V_kJ_per_mol": -42.4, "centre": "Si2", "centre's_charge": 1.91, "centre's_neighbours": [{"atoms": "Si2–O5", "group": "OH, which leaves", "length_ang": 1.759, "bond_order": 0.52, "charge": -0.85, "hydrogen_bonds_accepted": 1}, {"atoms": "Si2–O1", "group": "OH", "length_ang": 1.694, "bond_order": 0.65, "charge": -0.89, "hydrogen_bonds_accepted": 1, "angle_from_the_leaving_atom": 92}, {"atoms": "Si2–O3", "group": "OH", "length_ang": 1.68, "bond_order": 0.69, "charge": -0.93, "hydrogen_bonds_accepted": 0, "angle_from_the_leaving_atom": 90}, {"atoms": "Si2–O4", "group": "OH", "length_ang": 1.678, "bond_order": 0.7, "charge": -0.93, "hydrogen_bonds_accepted": 0, "angle_from_the_leaving_atom": 89}, {"atoms": "Si2–F7", "group": "F", "length_ang": 1.757, "bond_order": 0.47, "charge": -0.67, "hydrogen_bonds_accepted": 0, "angle_from_the_leaving_atom": 179}]}, {"point": "saddle 2", "what": "Between the two ends of its descents, Si2–O5 breaks and H13 moves from F7 to O5.", "unstable_mode_per_cm": "79i", "that_mode_mostly_changes": ["F7–H13", "Si2–O5", "O5–H13"], "free_energy_at_25_C_kJ_per_mol": {"ωB97M-V": 50.2, "PBE0-D3(BJ)": 55.1, "r²SCAN-D4": 42.5, "LC-ωPBE-D3(BJ)": 59.1, "CCSD(T)": 53.9, "ωB97M-V in C-PCM": 51.3}, "energy_without_thermal_terms_by_ωB97M-V_kJ_per_mol": -34.9, "centre": "Si2", "centre's_charge": 1.93, "centre's_neighbours": [{"atoms": "Si2–O5", "group": "OH₂, which leaves", "length_ang": 1.999, "bond_order": 0.34, "charge": -0.73, "hydrogen_bonds_accepted": 1}, {"atoms": "Si2–O1", "group": "OH", "length_ang": 1.668, "bond_order": 0.71, "charge": -0.93, "hydrogen_bonds_accepted": 0, "angle_from_the_leaving_atom": 82}, {"atoms": "Si2–O3", "group": "OH", "length_ang": 1.648, "bond_order": 0.74, "charge": -0.94, "hydrogen_bonds_accepted": 0, "angle_from_the_leaving_atom": 89}, {"atoms": "Si2–O4", "group": "OH", "length_ang": 1.664, "bond_order": 0.71, "charge": -0.93, "hydrogen_bonds_accepted": 0, "angle_from_the_leaving_atom": 89}, {"atoms": "Si2–F6", "group": "F", "length_ang": 1.683, "bond_order": 0.52, "charge": -0.64, "hydrogen_bonds_accepted": 0, "angle_from_the_leaving_atom": 176}], "other_changing_bonds": [{"atoms": "O5–H13", "length_ang": 1.082, "bond_order": 0.56}, {"atoms": "F7–H13", "length_ang": 1.305, "bond_order": 0.27}]}, {"point": "the products' complex", "molecules": "SiH₃O₃F + F⁻ + 3 H₂O", "free_energy_at_25_C_kJ_per_mol": {"ωB97M-V": 4.2, "PBE0-D3(BJ)": 0.0, "r²SCAN-D4": -7.4, "LC-ωPBE-D3(BJ)": 10.7, "CCSD(T)": 4.5, "ωB97M-V in C-PCM": 0.1}, "energy_without_thermal_terms_by_ωB97M-V_kJ_per_mol": -72.6, "centre": "Si2", "centre's_charge": 1.98, "centre's_neighbours": [{"atoms": "Si2–O5", "group": "OH₂, which leaves", "length_ang": 4.118, "bond_order": 0, "charge": -0.8, "hydrogen_bonds_accepted": 1}, {"atoms": "Si2–O1", "group": "OH", "length_ang": 1.624, "bond_order": 0.78, "charge": -0.95, "hydrogen_bonds_accepted": 0}, {"atoms": "Si2–O3", "group": "OH", "length_ang": 1.624, "bond_order": 0.78, "charge": -0.95, "hydrogen_bonds_accepted": 0}, {"atoms": "Si2–O4", "group": "OH", "length_ang": 1.618, "bond_order": 0.8, "charge": -0.97, "hydrogen_bonds_accepted": 0}, {"atoms": "Si2–F6", "group": "F", "length_ang": 1.618, "bond_order": 0.6, "charge": -0.6, "hydrogen_bonds_accepted": 0}]}], "barrier": {"at_25_C_kJ_per_mol": {"ωB97M-V": 51.1, "PBE0-D3(BJ)": 56.4, "r²SCAN-D4": 50.0, "LC-ωPBE-D3(BJ)": 59.2, "CCSD(T)": 54.4, "ωB97M-V in C-PCM": 51.3}, "range_over_the_methods_kJ_per_mol": 9.2, "that_range_as_percent_of_ωB97M-V's_barrier": 18, "by_ωB97M-V_it_runs": "from the separate reactants to saddle 1", "its_parts_by_ωB97M-V_kJ_per_mol": {"energy_in_a_vacuum": -98.3, "the_continuum": 77.6, "zero_point_energy": 14.4, "thermal_enthalpy": -3.4, "minus_T_times_entropy": 60.9}, "the_same_rise_by_the_structures'_B3LYP-D4_kJ_per_mol": 59.5}, "rates": [{"celsius": 25, "barrier_by_ωB97M-V_kJ_per_mol": 51.1, "log10_of_the_rate_per_second_with_1_mol_per_L_of_etchant": {"ωB97M-V": 3.8, "PBE0-D3(BJ)": 2.9, "r²SCAN-D4": 4.0, "LC-ωPBE-D3(BJ)": 2.4, "CCSD(T)": 3.3, "ωB97M-V in C-PCM": 3.8}, "log10_of_the_dilute_rate_constant_from_the_separate_reactants_by_ωB97M-V_L_per_mol_s": 3.8}, {"celsius": 80, "barrier_by_ωB97M-V_kJ_per_mol": 62.7, "log10_of_the_rate_per_second_with_1_mol_per_L_of_etchant": {"ωB97M-V": 3.6, "PBE0-D3(BJ)": 2.9, "r²SCAN-D4": 3.8, "LC-ωPBE-D3(BJ)": 2.3, "CCSD(T)": 3.0, "ωB97M-V in C-PCM": 3.4}}], "net_reaction": {"about": "That bond's reaction with the neutral reagent, between separate molecules in the continuum with no explicit water, each at 1 mol/L but for water, which is pure. Against eight measured equilibria, ωB97M-V's net reactions are 28 kJ/mol (109%) too favourable for the four in which HF replaces a borate's OH, and 6 (47%) off on average for the rest. Against the NBS tables (Wagman et al., J. Phys. Chem. Ref. Data 11, Suppl. 2, 1982), ωB97M-V in SMD hydrates a lone HF 14 kJ/mol (43%) too weakly, and a water 4 kJ/mol (16%) too strongly, which by itself makes the side with HF too high.", "smiles": "F + O[Si](O)(O)O >> O + O[Si](O)(O)F", "free_energy_at_25_C_kJ_per_mol": {"ωB97M-V": -34.2, "PBE0-D3(BJ)": -32.8, "r²SCAN-D4": -36.2, "LC-ωPBE-D3(BJ)": -33.0, "CCSD(T)": -35.1, "ωB97M-V in C-PCM": -31.8}, "energy_without_thermal_terms_by_ωB97M-V_kJ_per_mol": -40.0}, "other_saddles_or_held_points": {"about": "These are the structures' own B3LYP-D4 energies, with no thermal terms, above the reactants' complex. None is on the paths above.", "list": [{"between": ["the products' complex", "an adduct"], "is_a_saddle": true, "energy_kJ_per_mol": 26.2, "changing_bonds_ang": ["Si–O 2.21"]}, {"between": ["the reactants' complex", "an adduct"], "is_a_saddle": true, "energy_kJ_per_mol": 68.9, "changing_bonds_ang": ["Si–F 2.44", "O–H 1.41", "F–H 1.01"]}, {"between": ["the reactants' complex", "an adduct"], "is_a_saddle": true, "energy_kJ_per_mol": 70.8, "changing_bonds_ang": ["Si–F 2.37", "O–H 1.45", "F–H 1.00"]}, {"between": ["intermediate 1", "an adduct"], "is_a_saddle": true, "energy_kJ_per_mol": 72.3, "changing_bonds_ang": ["F–H 4.17"]}]}, "starts_in_the_search": 9741, "series": ["Si–OH, with OH or OSiH₃ on the centre, in which what changes is the number of OSiH₃ groups on the centre", "Si–OH, with OH or F on the centre, in which what changes is the number of F groups on the centre", "Si(OH)₃ bound to a precursor's leftover group, in which what changes is the group that leaves", "Si–OH, with OH or CH₃ on the centre, in which what changes is the number of CH₃ groups on the centre", "Si(OH)₃–OH with each etchant"], "structures_ang": {"the separate cluster": ["O -0.570 -1.533 0.011", "Si 0.000 -0.001 0.001", "O -1.111 1.107 -0.460", "O 1.263 -0.134 -1.029", "O 0.416 0.558 1.480", "H -1.345 -1.737 0.555", "H -1.536 1.007 -1.324", "H 1.793 0.654 -1.218", "H 1.091 0.079 1.984"], "the reactants' complex": ["O 1.756 -2.361 -1.447", "Si 0.797 -1.307 -0.631", "O -0.456 -0.785 -1.544", "O 0.251 -2.221 0.604", "O 1.721 -0.042 -0.157", "F -1.150 1.635 2.050", "F 0.448 2.174 0.478", "O -0.699 1.880 -1.911", "O -1.559 -1.039 2.217", "H 2.215 -2.034 -2.234", "H -0.537 0.183 -1.751", "H -0.416 -1.807 1.214", "H 1.275 0.803 0.108", "H -0.415 1.892 1.331", "H -0.122 2.245 -2.599", "H -0.274 2.131 -1.056", "H -1.415 -0.065 2.183", "H -1.421 -1.280 3.146"], "saddle 1": ["O -1.178 1.008 0.780", "Si 0.332 0.265 0.728", "O 0.661 0.463 -0.889", "O 1.141 1.253 1.779", "O -0.208 -1.208 1.238", "F 4.368 -0.094 0.016", "F 2.216 -0.791 0.694", "O -3.308 -0.138 -0.516", "O -1.428 -0.385 -2.621", "H -1.196 1.955 0.580", "H 1.511 0.092 -1.169", "H 2.070 1.015 1.911", "H 0.495 -1.873 1.281", "H 3.451 -0.385 0.304", "H -3.521 -0.974 -0.076", "H -2.577 0.254 0.023", "H -0.662 -0.088 -2.087", "H -2.167 -0.369 -1.975"], "intermediate 1": ["O -0.744 0.280 1.177", "Si -0.022 1.386 0.116", "O 1.652 1.379 -0.030", "O -0.999 2.449 -0.739", "O -0.153 0.256 -1.226", "F -2.270 -0.523 -1.991", "F 0.093 2.545 1.431", "O -0.065 -2.350 1.273", "O 1.359 -2.060 -1.044", "H -0.827 0.623 2.079", "H 2.093 1.929 0.633", "H -1.191 3.260 -0.247", "H -1.342 -0.175 -1.645", "H 0.454 -0.520 -1.186", "H -0.370 -1.407 1.253", "H -0.867 -2.879 1.148", "H 0.912 -2.285 -0.190", "H 2.287 -1.909 -0.812"], "saddle 2": ["O -1.218 1.153 -1.977", "Si -0.016 0.033 -1.687", "O 1.392 0.461 -0.944", "O -0.314 -1.595 -1.862", "O -0.890 -0.043 0.109", "F 0.622 0.171 -3.238", "F -0.221 -2.100 1.099", "O 1.831 -0.445 1.683", "O 0.018 1.702 2.132", "H -1.204 1.505 -2.879", "H 1.528 0.211 -0.001", "H -0.483 -2.081 -1.037", "H -0.655 -0.967 0.620", "H -1.857 0.015 0.037", "H 1.160 -1.162 1.576", "H 1.322 0.292 2.078", "H -0.599 1.656 2.878", "H -0.417 1.195 1.412"], "the products' complex": ["O 0.541 1.055 -1.487", "Si 1.655 0.071 -0.832", "O 2.385 0.782 0.433", "O 1.091 -1.415 -0.535", "O -1.612 0.163 1.672", "F 2.867 -0.108 -1.889", "F -1.383 -1.660 -0.167", "O -1.799 -0.054 -2.155", "O 0.804 1.008 2.570", "H -0.315 0.668 -1.825", "H 1.834 0.886 1.260", "H 0.097 -1.552 -0.376", "H -1.545 -0.540 0.966", "H -2.063 0.906 1.244", "H -1.798 -0.550 -2.987", "H -1.741 -0.743 -1.434", "H -0.084 0.682 2.263", "H 1.067 0.401 3.278"]}, "run_times": ["search by a learned potential (OrbMol-v2) plus a model of solvation, 2 runs (9 to 18 atoms): 158 to 1,192 s each on 16 vCPUs (AMD EPYC).", "convergence of saddles, with the descents to their ends, by B3LYP-D4 in C-PCM water, in PySCF, 7 runs (18 atoms): 261 to 1,025 s each on 8 vCPUs (AMD EPYC, Intel Xeon).", "relaxation of the lowest candidates by B3LYP-D4 in C-PCM water, in PySCF, 3 runs (18 atoms): 182 to 243 s each on 8 vCPUs (AMD EPYC, Intel Xeon).", "vibrations by B3LYP-D4 in C-PCM water, in PySCF, 5 runs (18 atoms): 176 to 274 s each on 16 vCPUs (AMD EPYC).", "def2-TZVPD single points in PySCF, in four functionals in SMD water, and in ωB97M-V also in C-PCM and a vacuum, 14 runs (2 to 18 atoms): 11 to 512 s each on 4 vCPUs (AMD EPYC, Intel Xeon).", "search by a learned potential (OrbMol-v2) plus a model of solvation, 4 runs (2 to 9 atoms): 10 to 208 s each on 4 vCPUs (AMD EPYC).", "relaxation of the lowest candidates by B3LYP-D4 in C-PCM water, in PySCF, 5 runs (2 to 9 atoms): 12 to 82 s each on 4 vCPUs (AMD EPYC).", "vibrations by B3LYP-D4 in C-PCM water, in PySCF, 5 runs (2 to 9 atoms): 7 to 95 s each on 4 vCPUs (AMD EPYC)."]}